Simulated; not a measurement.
{"formula": "Cd2Ru2O7", "space_group": "Fd-3m", "property": "magnetocrystalline anisotropy and orbital moments", "method": {"name": "r²SCAN with spin–orbit coupling, in the projected form, by second variation, without the spins' canting", "program": "dft", "known_error": "On insulators with first-row d³ or high-spin d⁵ ions in our tests, it missed the measured anisotropy by up to 0.35 meV per magnetic atom. On eight of those in the DFT code, second variation missed by up to 0.13 meV, which was half of that crystal's measured value, and gave the wrong sign for one with a tiny anisotropy. r²SCAN has no unique form for spins that can tilt. On 60 random magnets with small cells, in the DFT code but with older PAW data and coarser k-meshes, the spin–orbit part in its multicollinear form, which we trust less, differed from the projected form's by a median of 21%, and had the other sign for 6."}, "notes": ["With 4d and 5d ions we have set three insulators against measurements, whose sizes are uncertain by a factor of two or three. For SrRu₂O₆ and NaOsO₃ r²SCAN gave the measured easy axis, but a smaller size, by up to about five times, or fifteen with canting left out. For (NH₄)₂ReF₆, with rubidium standing in for its ammonium, it gave about twice the size that a powder's susceptibility suggests, and the other sign.", "The anisotropy is for 0 K, and includes the dipolar energy. We haven't tested the orbital moments against measurements.", "An element's sites are numbered as they come in the structure.", "The remaining notes are on the crystal's structure and ground state.", "r²SCAN can choose the wrong magnetic order, or give one to a crystal that really has none."], "caution": "The crystal's structure or ground state is in some doubt; see the notes after the results.", "structure": {"origin_choice": 2, "cell": {"a": 10.135}, "sites": [["Cd", "16c", 0, 0, 0], ["Ru", "16d", 0.5, 0.5, 0.5], ["O", "8a", 0.125, 0.125, 0.125], ["O", "48f", 0.4301, 0.125, 0.125]], "relaxed_in": "r²SCAN", "starting_structure": "a calculated one from the Materials Project"}, "values": {"anisotropy_constant_MJ_per_m3": 0.077, "anisotropy_energy_meV_per_magnetic_atom": 0.031, "easy_axis": "c", "direction_is_clear_of_the_known_error": false, "orbital_moments_μB": {"spins along c": {"Ru": -0.008, "O2": 0.004}, "spins along [110]": {"Ru": -0.007, "O2": 0.006}}}, "ground_state": {"method": "r²SCAN", "program": "dft", "energy_above_hull_meV_per_atom": 0, "magnetic_order": "antiferromagnetic"}, "notes_on_the_results": {"notes": ["In the calculated order, spins are opposed in 2/3 of the Ru–Ru pairs at 3.58 Å. The real crystal's pattern can be another.", "Spin–orbit coupling is added to the collinear state by second variation. In r²SCAN the spin moments within atomic spheres are Ru ±1.34; O2 ±0.14 and 0.00 μB. Without spin–orbit coupling, and on a rough k-mesh, the gap is about 0.5 eV.", "The easy axis comes out as c. Spins at right angles to it, along [110], cost 0.0311 meV per magnetic atom more, so K = 0.077 MJ/m³, to within about 0.002 from the k-points and their smearing. K is less than semilocal functionals usually miss by in an insulator, so which direction is easier isn't settled. The order has less symmetry than the crystal, and this is for the domain whose spins are reversed by the shortest step along [011] and kept by that along [110].", "In meV per magnetic atom, the energy along [110] less that along c is made of +0.0220 from spin–orbit coupling in second variation and +0.0091 from the dipolar fields between the atoms (without a sample's shape). Half the change in each element's spin–orbit energy is Cd −0.0169, Ru +0.0443, O −0.0040. That splits what two elements cause together equally between them, and would add up to the first part if second order were exact.", "Orbital moments are means over a site's atoms, projected on orthogonalised (Löwdin) atomic orbitals, in second variation, and positive where parallel to the atom's spin.", "The dipolar part is summed over the spin density of the run without spin–orbit coupling. It leaves out each atom's field on itself, taking an atom to be all the points that lie nearest to it. With touching spheres as the atoms, it would be +0.0095 meV per magnetic atom, in place of +0.0091.", "In its projected form, r²SCAN sees the spin density only along the direction that is being tested, so a tilt of the spins away from that direction has no exchange field. Symmetry lets the spins cant when they lie along some of these directions. The projected form leaves out the energy of that canting, which can exceed the whole anisotropy, and reverse its sign. Second variation in the multicollinear form, which includes canting but can also give an ion a false anisotropy, above all one of spin ½, would make the whole energy along [110] less that along c +0.066 meV per magnetic atom, in place of +0.031.", "The finest k-mesh has 256 points, with a smearing of 0.05 eV. The directions are compared by their free energies at that smearing. The PAW data and the cutoff, of 594 eV, are the defaults of the DFT code.", "The remaining notes are on the crystal's structure and ground state.", "In its magnetic order, a distortion shifts atoms by up to 0.06 Å, which is averaged out in the structure that is given.", "Without a U, the gap in r²SCAN of a compound with moments on an open d shell can be several times too narrow.", "The ground state leaves out spin–orbit coupling, which is strong on Ru, and can change or remove the moments, and with them the order and any gap."]}, "run_times": {"this_property": ["r²SCAN single point (44 atoms, 32 k-points, spin-polarised): 48 s on 8 vCPUs (Intel Xeon).", "NumPy and SciPy, dipolar sum over the spin density: 32 s on 8 vCPUs (Intel Xeon).", "r²SCAN single point with force-theorem magnetic anisotropy, continued from the converged state, 3 runs (44 atoms, 32 k-points, spin-polarised): from 4.0 min to 16 min (256-point k-mesh for the non-self-consistent bands) on 8 vCPUs (Intel Xeon), summing to 32 min.", "Together these used 4.5 vCPU-hours."]}}